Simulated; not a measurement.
{"formula": "HfZrO4", "space_group": "P2_1", "property": "a dopant's or impurity's charge states, levels and formation energy", "of": {"defect": "interstitial Zn"}, "series": ["Guests between the atoms in HfZrO4 (P2_1)", "Zn between the atoms in different crystals"], "results": {"r²SCAN": {"method": {"name": "r²SCAN supercell at one k-point, searched from several starting structures in PBEsol, with more supplied afterwards, corrected for its size, and set against HSE06's band edges, with the energies of the states that are stable or nearly so from a larger supercell of 192 atoms", "program": "VASP 6.6.1 for the supercells and the alignment of the band edges, and our DFT code for the host's permittivities, gap in HSE06 and competing phases, with our own scripts for the search, the relaxations and the size correction", "known_error": "As it's run here, against 10 measured levels of interstitials (all in Si or Ge), this method was 0.08 eV off on average, or 7% of the gap (18% at worst), where guessing mid-gap is 27% off. Any that it didn't find in the gap (2) count as at its edge. That passed our mark. The tests of the method as it's run here weren't blind: the calculation, and our rules for which values count, were refined after results on those cases had been seen, though nothing was fitted to them. Formation energies were checked only for 8 interstitial 3d metals in Si, and were 0.43 eV (16%) from measured ones on average, and mostly too low.", "formation_energies": "They are VASP's, all lowered by 0.06 eV, which is our DFT code's difference from it on single points at a charge of +2, each with its own elements. That is because VASP's PAW files here are lighter."}, "values": {"host_band_gap_in_HSE06_eV": 5.71, "stable_charges": [2, 0], "further_charges_may_be_stable": true, "transition_levels": [{"charges": "+2/0", "above_valence_band_eV": 4.21, "below_conduction_band_eV": 1.49}], "formation_energy_with_fermi_level_at_valence_band_top_eV": {"+2": -2.84, "+1": 1.63, "0": 5.59}, "formation_energy_with_fermi_level_in_mid_gap_eV": 2.87, "growth_for_these_energies": {"favours_the_defect": "most", "chemical_potentials_from_elements_at_0_K_eV": {"Zn": 0.0}, "in_equilibrium_with": ["elemental Zn"]}, "capture_of_a_carrier": {"charge_before": 0, "captures": "hole", "zero_phonon_line_eV": 3.96, "relaxation_energy_eV": 1.18, "mean_phonon_energy_meV": 59, "huang_rhys_factor": 20.1, "classical_barrier_to_nonradiative_capture_eV": 1.63, "emission_peak_if_radiative_eV": 2.78, "emission_width_at_300_K_eV": 0.69}}, "bader_charges": {"method": "Bader's partition of r²SCAN's density in our DFT code, on VASP's structures and spins, in units of e. They are usually much smaller than formal charges.", "by_the_cell's_charge": {"+2": {"guest": 1.23, "nearest_neighbours": [{"element": "O", "count": 5, "mean_charge": -1.35, "in_the_perfect_crystal": -1.36}]}, "0": {"guest": 0.45, "nearest_neighbours": [{"element": "O", "count": 5, "mean_charge": -1.36, "in_the_perfect_crystal": -1.36}]}, "−1": {"guest": 0.28, "nearest_neighbours": [{"element": "O", "count": 4, "mean_charge": -1.36, "in_the_perfect_crystal": -1.36}]}, "−4": {"guest": -1.06, "nearest_neighbours": [{"element": "Hf", "count": 2, "mean_charge": 2.36, "in_the_perfect_crystal": 2.74}, {"element": "O", "count": 1, "mean_charge": -1.34, "in_the_perfect_crystal": -1.37}]}}}, "second_code": {"method": "Our DFT code repeated the stable states in r²SCAN as single points on VASP's structures and spins, with its own PAW files and its own energies of the elements. It then searched each for a lower electronic state, with the spin free and the atoms held. The structures, the band edges, any change in a larger supercell and any hydrogen-like estimate are taken from the first calculation, so those aren't checked.", "levels_above_valence_band": {"(+2/0)": {"VASP_eV": 4.21, "dft_eV": 4.24, "difference_as_percent_of_the_gap": 0.4}}, "formation_energy_from_the_elements_in_mid_gap": {"VASP_eV": 2.93, "dft_eV": 2.87, "difference_as_percent": -2.0}, "search_by_charge": {"+2": "It found no state more than 0.05 eV lower.", "0": "It found no state more than 0.05 eV lower.", "−1": "It found no state more than 0.05 eV lower.", "−4": "It found no state more than 0.05 eV lower."}}, "g0w0": {"method": "Our DFT code ran G₀W₀ from r²SCAN, without spin–orbit coupling, on the host's own cell, with a k-mesh of 3×3×3, and on the defect's closed shells, with the supercell's 96 sites and one k-point. A closed shell's quasiparticle gives the level with the atoms held, and our own code corrects that for the cell's size, taking its charge as a point. VASP's energy of the relaxation that follows is added where an electron leaves, and subtracted where one arrives. A level that takes several electrons at once is the mean of its steps. These levels weren't converged in the cell's size or checked against measurements, and a d or f level can depend strongly on the functional from which G₀W₀ starts.", "host's_gap_eV": 6.01, "levels": {"(+2/0)": {"r²SCAN's_level_as_percent_of_HSE06's_gap": 74, "G₀W₀'s_level_above_its_valence_band_eV": 4.43, "as_percent_of_its_gap": 74, "steps": [{"from_charge": 2, "to_charge": 1, "G₀W₀'s_level_with_the_atoms_held_eV": 5.62, "r²SCAN's_relaxation_energy_eV": 0.77, "change_in_a_larger_supercell_eV": -0.03}, {"from_charge": 0, "to_charge": 1, "G₀W₀'s_level_with_the_atoms_held_eV": 2.87, "r²SCAN's_relaxation_energy_eV": 1.18, "change_in_a_larger_supercell_eV": -0.01}]}}}}, "HSE06": {"method": {"name": "HSE06 supercell at one k-point, with the atoms relaxed from where r²SCAN left them after a search in PBEsol, and also from where the other hybrid did, and from the structures that were supplied afterwards, and corrected for its size, with r²SCAN's changes of energy in a larger supercell of 192 atoms", "program": "Our DFT code, after the semilocal runs in VASP 6.6.1, with our own scripts for the search, the relaxations and the size correction", "known_error": "As it's run here, against 9 measured levels of interstitials (all in Si or Ge), this method was 0.13 eV off on average, or 12% of the gap (28% at worst), where guessing mid-gap is 26% off. Any that it didn't find in the gap (2) count as at its edge. That missed our pass mark, since it lacked over a fifth of the levels. It gave no value for 1 more. The tests of the method as it's run here weren't blind: the calculation, and our rules for which values count, were refined after results on those cases had been seen, though nothing was fitted to them."}, "values": {"host_band_gap_eV": 5.74, "stable_charges": null, "transition_levels": [{"charges": "+2/0", "above_valence_band_eV": 4.36, "below_conduction_band_eV": 1.37}, {"charges": "0/-1", "above_valence_band_eV": null, "below_conduction_band_eV": null}, {"charges": "-1/-4", "above_valence_band_eV": null, "below_conduction_band_eV": null}]}}, "DD-RSH-CAM": {"method": {"name": "DD-RSH-CAM supercell at one k-point, with the atoms relaxed from where r²SCAN left them after a search in PBEsol, and also from where the other hybrid did, and from the structures that were supplied afterwards, and corrected for its size, with r²SCAN's changes of energy in a larger supercell of 192 atoms", "program": "Our DFT code, after the semilocal runs in VASP 6.6.1, with our own scripts for the search, the relaxations and the size correction", "known_error": "As it's run here, against 9 measured levels of interstitials (all in Si or Ge), this method was 0.23 eV off on average, or 20% of the gap (54% at worst), and mostly too high, where guessing mid-gap is 26% off. Any that it didn't find in the gap (2) count as at its edge. That missed our pass mark, since it lacked over a fifth of the levels. It gave no value for 1 more. The tests of the method as it's run here weren't blind: the calculation, and our rules for which values count, were refined after results on those cases had been seen, though nothing was fitted to them."}, "values": {"host_band_gap_eV": 6.72, "stable_charges": null, "transition_levels": [{"charges": "+2/0", "above_valence_band_eV": 5.2, "below_conduction_band_eV": 1.52}, {"charges": "0/-1", "above_valence_band_eV": null, "below_conduction_band_eV": null}, {"charges": "-1/-4", "above_valence_band_eV": null, "below_conduction_band_eV": null}]}}}, "agreement": "This defect has no settled list of stable charges in HSE06 or DD-RSH-CAM, so the functionals aren't compared on those, or on whether it has donor or acceptor levels. The one level that can be compared is (+2/0): r²SCAN, HSE06 and DD-RSH-CAM put it 74%, 76% and 77% of the way up their gaps, and differ by 3% of the gap. Levels that aren't settled in HSE06 and DD-RSH-CAM are left out of this comparison, and may differ more. These results aren't independent: they share the structures that were supplied, the hybrids otherwise start from r²SCAN's structures and spins, or from each other's, and try no other charge, and r²SCAN takes HSE06's band edges. At a charge of +2 the two hybrids ended in different structures. Each tried the other's only where its notes say so, and no value of r²SCAN's comes from either.", "formation_energy_from_the_elements_in_mid_gap": {"about": "The guest comes from its element at 0 K, and any atom that it replaces returns to its own, so no compound limits their chemical potentials. The Fermi level is in the middle of HSE06's gap, and each method has its own lowest charge there. The elements have r²SCAN's structures and magnetic orders in each method, but for weak moments and moves worth under 0.05 eV, and any change that r²SCAN found in a larger supercell is added in each. Unless it's noted otherwise, the r²SCAN and rev-vdW-DF2 values are VASP's, shifted by our DFT code's difference from it on single points in r²SCAN. The HSE06 value comes from the same code and supercells as its levels, with no dispersion forces. The rev-vdW-DF2 value comes from single points in VASP on r²SCAN's structures and spins, at each charge within 0.5 eV of the lowest in r²SCAN. HSE06's and rev-vdW-DF2's formation energies haven't been checked against measurements.", "r²SCAN": {"program": "VASP, shifted towards our DFT code", "charge": 2, "energy_eV": 2.87}, "HSE06": {"program": "our DFT code", "charge": 2, "energy_eV": 2.87, "by_charge_with_fermi_level_at_valence_band_top_eV": {"+2": -2.86, "0": 5.86}}, "rev-vdW-DF2": {"program": "VASP, shifted towards our DFT code", "charge": 2, "energy_eV": 3.15}, "agreement": {"on_the_sign": "they agree", "spread_eV": 0.28, "spread_as_percent_of_the_mean_size": 9}}, "explaining_quantities": {"about": "These are for the first supercell, and the charges that came out stable, except those whose energy is only an estimate. Each functional relaxes from the last one's structure, and stops once it's predicted to gain under 8 meV more (16 in r²SCAN, after its first step), so distances may be a few hundredths of an Å off its own minimum, or still the last one's. One k-point can split bonds that should be equal, by as much as 6% for a soft centre in a narrow gap, and so a splitting of that size doesn't show a real distortion. A guest's move off its site may be false too. Orbitals are Kohn–Sham ones at the supercell's one k-point, which misses the band edges, and count from that functional's own valence-band top with no correction for the cell's charge, so they aren't transition levels. The nearest atoms needn't all be bonded.", "host_band_edges_on_r²SCAN's_structure_with_the_mean_potentials_aligned": {"r²SCAN": {"valence_band_top_eV": 0.0, "conduction_band_bottom_eV": 4.57}, "HSE06": {"valence_band_top_eV": -0.73, "conduction_band_bottom_eV": 4.98}}, "host_static_permittivity_in_r²SCAN_principal_values": [20.5, 24.6, 25.8], "r²SCAN": {"moments_and_shares": "within VASP's atomic spheres", "by_charge": {"+2": {"no_atom_moved_in_this_functional": true, "nearest_atoms_Å": {"O": [1.88, 1.96, 2.04, 2.04, 2.08]}, "largest_move_of_a_host_atom_Å": 0.31, "the_cell's_moment_μB": 0, "highest_filled_orbital": {"eV": -0.14, "percent_on_the_guest": 3}, "lowest_empty_orbital": {"eV": 4.46, "percent_on_the_guest": 4}}, "0": {"nearest_atoms_Å": {"O": [1.99, 2.06, 2.12, 2.25, 2.32]}, "largest_move_of_a_host_atom_Å": 0.66, "the_cell's_moment_μB": 0, "highest_filled_orbital": {"eV": 2.58, "percent_on_the_guest": 25}, "lowest_empty_orbital": {"eV": 4.43, "percent_on_the_guest": 3}}, "-1": {"is_settled": false, "nearest_atoms_Å": {"O": [1.99, 2.04, 2.25, 2.33]}, "largest_move_of_a_host_atom_Å": 0.74, "the_cell's_moment_μB": 1, "moment_on_the_guest_μB": 0.09, "highest_filled_orbital": {"eV": 3.7, "percent_on_the_guest": 11}, "lowest_empty_orbital": {"eV": 4.43, "percent_on_the_guest": 7}}, "-4": {"is_settled": false, "nearest_atoms_Å": {"O": [2.11, 2.64], "Hf": [2.38, 2.5]}, "largest_move_of_a_host_atom_Å": 3.52, "the_cell's_moment_μB": 0, "highest_filled_orbital": {"eV": 3.28, "percent_on_the_guest": 20}, "lowest_empty_orbital": {"eV": 4.47, "percent_on_the_guest": 0}}}}, "HSE06": {"moments_and_shares": "Hirshfeld's and Voronoi's, in our DFT code", "by_charge": {"+2": {"is_settled": false, "nearest_atoms_Å": {"O": [1.87, 1.95, 2.03, 2.04, 2.06]}, "largest_move_of_a_host_atom_Å": 0.33, "the_cell's_moment_μB": 0, "highest_filled_orbital": {"eV": -0.14, "percent_on_the_guest": 2}, "lowest_empty_orbital": {"eV": 5.7, "percent_on_the_guest": 2}}, "0": {"is_settled": false, "nearest_atoms_Å": {"O": [1.98, 2.06, 2.11, 2.26, 2.33]}, "largest_move_of_a_host_atom_Å": 0.66, "the_cell's_moment_μB": 0, "highest_filled_orbital": {"eV": 3.1, "percent_on_the_guest": 26}, "lowest_empty_orbital": {"eV": 5.6, "percent_on_the_guest": 4}}, "-1": {"is_settled": false, "nearest_atoms_Å": {"O": [1.98, 2.03, 2.21, 2.33]}, "largest_move_of_a_host_atom_Å": 0.73, "the_cell's_moment_μB": 1, "moment_on_the_guest_μB": 0.1, "highest_filled_orbital": {"eV": 4.29, "percent_on_the_guest": 11}, "lowest_empty_orbital": {"eV": 5.62, "percent_on_the_guest": 7}}, "-4": {"is_settled": false, "nearest_atoms_Å": {"O": [2.1, 2.63], "Hf": [2.39, 2.5]}, "largest_move_of_a_host_atom_Å": 3.54, "the_cell's_moment_μB": 0, "highest_filled_orbital": {"eV": 3.82, "percent_on_the_guest": 26}, "lowest_empty_orbital": {"eV": 5.66, "percent_on_the_guest": 2}}}}, "DD-RSH-CAM": {"moments_and_shares": "Hirshfeld's and Voronoi's, in our DFT code", "by_charge": {"+2": {"is_settled": false, "nearest_atoms_Å": {"O": [1.9, 1.99, 2.03, 2.05, 2.12, 2.15]}, "largest_move_of_a_host_atom_Å": 0.42, "the_cell's_moment_μB": 0, "highest_filled_orbital": {"eV": -0.12, "percent_on_the_guest": 1}, "lowest_empty_orbital": {"eV": 6.74, "percent_on_the_guest": 2}}, "0": {"is_settled": false, "nearest_atoms_Å": {"O": [1.99, 2.03, 2.09, 2.25, 2.31]}, "largest_move_of_a_host_atom_Å": 0.61, "the_cell's_moment_μB": 0, "highest_filled_orbital": {"eV": 3.49, "percent_on_the_guest": 27}, "lowest_empty_orbital": {"eV": 6.6, "percent_on_the_guest": 4}}, "-1": {"is_settled": false, "nearest_atoms_Å": {"O": [1.99, 2.04, 2.15, 2.33]}, "largest_move_of_a_host_atom_Å": 0.69, "the_cell's_moment_μB": 1, "moment_on_the_guest_μB": 0.09, "highest_filled_orbital": {"eV": 4.62, "percent_on_the_guest": 10}, "lowest_empty_orbital": {"eV": 6.66, "percent_on_the_guest": 5}}, "-4": {"is_settled": false, "nearest_atoms_Å": {"O": [2.1, 2.64], "Hf": [2.4, 2.51]}, "largest_move_of_a_host_atom_Å": 3.56, "the_cell's_moment_μB": 0, "highest_filled_orbital": {"eV": 4.25, "percent_on_the_guest": 26}, "lowest_empty_orbital": {"eV": 6.64, "percent_on_the_guest": 2}}}}}, "structure": {"host": {"relaxed_in": "r²SCAN", "relaxed_by": "our DFT code", "cell": {"a": 5.051, "b": 5.078, "c": 5.266, "beta": 90.03}, "sites": [["Hf", "2a", 0.2324, 0, 0.032], ["Zr", "2a", 0.234, 0.501, 0.4687], ["O", "2a", 0.0368, 0.2497, 0.7328], ["O", "2a", 0.0386, 0.7501, 0.7708], ["O", "2a", 0.428, 0.1385, 0.3663], ["O", "2a", 0.4337, 0.6431, 0.1328]], "starting_structure": "an ordered model of a disordered alloy, made by putting other elements into a structure from the Materials Project or the Crystallography Open Database and relaxing it with the learned potential PET-OMat"}, "defect_in_r²SCAN": {"supercell_vectors_Å": [[-0.005, 0.0, 10.532], [10.099, 0.0, 5.265], [-0.002, 10.155, 5.266]], "the_16_nearest_atoms_from_the_guest_by_charge_Å": {"+2": [["O", 0.84, 1.01, 1.34], ["O", -1.34, -1.03, -0.99], ["O", -1.29, 1.46, -0.59], ["O", 1.32, -1.56, -0.08], ["O", 1.36, 0.81, -1.34], ["O", -1.59, -1.07, 1.63], ["Zr", -0.33, 0.2, -2.55], ["Hf", 2.61, 0.23, 0.43], ["Hf", -0.28, -2.56, 0.8], ["Hf", -2.78, 0.17, 0.39], ["O", -1.63, 1.47, 1.97], ["Hf", -0.36, 2.83, 0.77], ["O", 0.67, -1.69, 2.51], ["Zr", -0.31, 0.18, 3.08], ["O", 0.68, -1.63, -2.85], ["O", 1.33, 3.47, -0.15]], "0": [["O", 1.06, 1.27, 1.11], ["O", -1.25, 1.34, -0.94], ["O", 1.31, 0.63, -1.55], ["O", -1.43, -1.23, -1.23], ["O", 1.39, -1.82, -0.39], ["Hf", -0.41, -2.5, 0.51], ["Hf", 2.59, 0.08, 0.15], ["Zr", -0.37, -0.05, 2.67], ["O", -1.67, 1.35, 1.63], ["Hf", -2.71, 0.0, 0.13], ["Zr", -0.39, 0.04, -2.72], ["Hf", -0.36, 2.77, 0.49], ["O", -2.0, -1.34, 1.57], ["O", 0.56, -1.9, 2.27], ["O", 0.6, -1.8, -3.09], ["O", 1.27, 3.41, -0.51]], "-1, not settled": [["O", -1.01, 1.24, 1.17], ["O", 1.23, 1.27, -1.02], ["O", -1.32, 0.65, -1.7], ["O", 1.41, -1.32, -1.31], ["Zr", -2.5, -0.09, 0.12], ["O", -1.51, -2.07, -0.42], ["Zr", 0.35, -2.54, 0.45], ["Zr", 2.68, -0.08, 0.1], ["Hf", 0.38, -0.09, 2.66], ["O", 1.67, 1.3, 1.66], ["Hf", 0.37, -0.05, -2.71], ["Zr", 0.33, 2.73, 0.49], ["O", 1.92, -1.4, 1.6], ["O", -0.65, -1.88, 2.24], ["O", -1.32, 3.31, -0.55], ["O", -0.66, -1.86, -3.09]], "-4, not settled": [["O", 1.62, 0.96, 0.94], ["Hf", -2.28, -0.62, 0.29], ["Hf", 0.5, 2.45, -0.16], ["O", 1.95, 0.86, -1.55], ["O", 1.6, -1.64, 1.34], ["Zr", 0.58, -0.42, -2.56], ["Zr", 0.24, -0.57, 2.68], ["Hf", 0.51, -2.77, -0.23], ["Hf", 2.89, -0.41, 0.04], ["O", -1.39, -2.59, 0.52], ["O", 2.08, -1.7, -1.38], ["O", -1.83, -0.82, 2.33], ["O", -0.28, 1.42, 2.82], ["O", -0.34, -2.35, -2.11], ["O", -1.14, 3.03, 0.8], ["O", -1.25, 0.15, -3.24]]}}}, "notes": {"on all the methods": ["Charges from +2 to −4 were calculated, in a supercell of 96 atoms whose images lie 10.5 Å apart. There, at one mean-value k-point, away from Γ, VASP relaxed 112 defect structures with PBEsol, and then, with r²SCAN, the best at each charge that the defect held. A relaxation stops, often at its first step in the second functional, once it is predicted to gain under 4 meV more in the first or 8 meV in the second (16 after its first step), and that gain is counted. One that runs out of steps may have up to 50 meV left. The size correction (after Kumagai and Oba) uses a static permittivity of 20 to 26 by axis. Of the structures in PBEsol, 60 began from random places, at charges of +2, +1, 0, −1 and −2. Where PBEsol left other forms near the best there, the lowest few were relaxed in r²SCAN too. Last, six in PBEsol began from the best structure of a nearby charge. That stage found no clearly lower state that is counted. Since the first supercell's size can decide between close structures, two more of them, at charges of +2 and −2, were relaxed in r²SCAN in a larger one too. No clearly lower state came of that. After all that, two more structures were supplied, since other runs of ours suggested a lower state or a further stable charge. At −3 and −4 there were two that we had reached by relaxations, at this charge or others, from a structure that our searches by DFT had found for another guest in this crystal. Each was relaxed in r²SCAN in the first supercell and, if it was sound there, in the larger one, which decides. At −3 and −4 it gave the only state that the defect holds by itself in r²SCAN. This study's search in PBEsol hadn't reached −3 and −4. Each form that we had reached so was also tried in PBEsol at any nearby charge where it seemed promising, and only the best were supplied.", "But for what was supplied, only its likeliest places and some random ones were calculated, so a lower one may have been missed.", "A guest that takes a host atom's site, and leaves that atom between the others, can count as this defect too, but the search often misses such forms. The values aren't compared with those of the two as separate defects, which may cost less.", "Only the nearest neighbours are listed, so longer bonds may be left out.", "Every value leaves out spin–orbit coupling, which in r²SCAN narrows the host's gap by 0.03 eV (1%).", "The host was relaxed with its symmetry kept. On a coarser k-mesh that both codes took, VASP's gap with the supercell's PAW files differs from our DFT code's in HSE06 by −0.027 eV (−0.5%), and in DD-RSH-CAM by −0.045 eV (−0.7%). The conduction-band bottom is set by our DFT code's gap, so depths below it from VASP's cells would change by as much against VASP's own.", "DD-RSH-CAM's share of exact exchange comes from the electronic permittivity in r²SCAN, and wasn't made self-consistent. Fitted to the screening in the random-phase approximation on r²SCAN's bands, its inverse range is 1.51 Å⁻¹.", "The search can still miss a lower structure. In 91 settled defects of a random sample, twelve further random starting structures at each charge that they held lowered the least energy at some Fermi level by over 0.1 eV in 11, in r²SCAN's first supercell. The median of those falls was 0.4 eV (17% of the gap), and the largest 1.9 eV. Counting unstable charges too, 27 of 424 states fell by over 0.1 eV. This record's values include no such further random structures.", "To scale any error here, 0.1 eV is 1.8% of this crystal's gap in HSE06. The tests and other runs of ours that the methods' notes cite mostly used earlier builds of the programs."], "on r²SCAN": ["Aligned by the mean electrostatic potential, HSE06's valence-band top lies 0.73 eV below r²SCAN's, and its conduction-band bottom 0.41 eV above r²SCAN's, whose gap is 4.57 eV with the supercell's settings. Unless it is said below, a deep level stays put while those edges move, so its depth changes by that edge's shift.", "With r²SCAN, VASP also relaxed the states that are stable or nearly so in a larger supercell, of 192 atoms whose images lie 14.3 Å apart, and corrected them likewise. That changed their energies by +0.01 eV at +2, −0.01 eV at +1, −0.02 eV at 0, −0.05 eV at −1, −0.09 eV at −2, −0.34 eV at −3 and −0.34 eV at −4. The results include those changes, while the structures and the relaxation that follows a capture are the first cell's. Any other charge takes the change of the nearest one that was repeated. Counting from the valence-band top, the first cell alone gave (+2/0) at 4.23 eV; (0/−1) at 4.81 eV; (−1/−2) at 5.04 eV; (−2/−4) at 5.07 eV. Not all of that is settled.", "The level (+2/0) takes more than one electron at once (negative U), and there the charge +1 lies 0.26 eV higher.", "At a charge of +2, it has 5 O at 1.88 to 2.08 Å. At a charge of 0, it has 5 O at 1.99 to 2.32 Å. At a charge of −1, with one unpaired electron and 48% of the atoms' spin on one Zr, it has 4 O at 1.99 to 2.33 Å, and one O atom has moved 0.7 Å away from it. At a charge of −4, it has 1 O at 2.11 Å and 2 Hf at 2.38 to 2.50 Å, and one O atom has moved 3.5 Å away from it.", "At a charge of 0 the defect can capture a hole from the valence-band top, which frees 3.96 eV. The atoms then move, by 3.3 amu^½ Å in mass-weighted distance, and give 1.18 eV to phonons, so the emission peaks at 2.78 eV. Of that relaxation, 0.32 eV is the correction for the cell's size, mostly for the ions' polarisation beyond it. The motion and its forces are only those within the cell. By the forces that set off that motion, the phonons' mean energy is 59 meV, and so the Huang–Rhys factor is 20. That makes the band 0.62 eV wide at half its height in the cold, and 0.69 eV at 300 K. The two states' parabolas cross 1.6 eV up, which is the classical barrier to capture without light. Any error in HSE06's gap passes into these energies. This capture is at the level (+1/0), 3.96 eV above the valence-band top and 1.75 eV below the conduction-band bottom. That isn't among the levels above, since the state at a charge of +1 misses being stable by 0.26 eV where it comes nearest. In that state, with one unpaired electron and 57% of the atoms' spin on one Zn, one Zr and one Hf, it has 5 O at 1.91 to 2.10 Å. Stiff modes rule the phonons' mean energy, so the Huang–Rhys factor is a lower bound. The hole is taken from its band's edge, though by this method it first traps itself in this crystal, by 0.58 eV, which would lower the zero-phonon line by as much. In our tests of an earlier version of this method in GaN, emission peaks were 0.15 to 0.9 eV too low, or 4 to 26% of its gap.", "The study stops at a charge of −4, though the defect may have room for more electrons. So a level may be missing, and the formation energy too high where the Fermi level is high.", "At a charge of −1, but for the move of the conduction-band bottom to HSE06's, electrons are bound hardly more deeply than in the perfect crystal, if at all, and may lie on the host. So that charge isn't counted. Whether a charge more negative than 0 is stable isn't known, since that turns on an energy that this method can't give.", "These numbers aren't settled, and are only for information. With the Fermi level at the valence-band top, the formation energy came out at 10.37 eV at a charge of −1, 15.36 eV at −2, 20.49 eV at −3 and 25.26 eV at −4. Counted from the valence-band top, the runs put the level (0/−1) at 4.78 eV and the level (−1/−4) at 4.96 eV.", "With the Fermi level less than 1.42 eV above the valence-band top its energy is below zero, so it would form until it had pushed the Fermi level back.", "HSE06 often makes so wide a gap too narrow, by a few tenths of an eV or, in the widest, by over 2 eV, so levels may lie further from one edge or both than is given, and one just inside the true gap may be missed. The edges' error also passes into the formation energies of charged states, and of those with a shallow or localised carrier.", "The chemical potentials rest on energies at 0 K in r²SCAN, by our DFT code, of the elements, the host and any competing phases, each relaxed within its symmetry and searched for lower magnetic states in small cells. Those phases were picked from lists of known and predicted crystals by earlier calculations and learned potentials' estimates, so one may have been missed. Unmeasured cells that seem to be only the host with a little of the guest weren't counted.", "At a charge of −4 it has pushed one O so far that it may have taken that atom's site, and left that atom as the interstitial. The two may then cost less apart."], "on HSE06": ["Our DFT code then relaxed the perfect cell and eight of the defect's structures in HSE06, on the same lattice. The perfect cell's atoms moved by up to 0.02 Å, which gained 0.13 eV, and the defect's structures were given the same moves beforehand. The valence-band top and the gap of 5.74 eV are HSE06's by our DFT code for the crystal's own cell, whose atoms were relaxed likewise, but on a k-mesh and with its symmetry kept. That widened the gap by 0.03 eV.", "The study in r²SCAN has these doubts. At a charge of −1, but for the move of the conduction-band bottom to HSE06's, electrons are bound hardly more deeply than in the perfect crystal, if at all, and may lie on the host. So that charge isn't counted. Whether a charge more negative than 0 is stable isn't known, since that turns on an energy that this method can't give. The hybrid started only from what was supplied, and from that study's structures and what those became in the other hybrid, so a level beside a charge of −1 isn't settled here either.", "At each structure's end our DFT code searched for a lower electronic state, with the net spin free. The atoms were held in that search, so it can miss a state that is lower only once they have moved. For the states that count it found none more than 0.03 eV lower.", "At a charge of +2 the defect was also relaxed from the structure and spin that it has in DD-RSH-CAM, which gave no clearly lower state that it holds tightly. Last, this hybrid relaxed the defect straight from each supplied structure. At −3 and −4 that gave the state that counts, whose gain on relaxing is from there.", "With r²SCAN, VASP also relaxed the states that are stable or nearly so in a larger supercell, of 192 atoms whose images lie 14.3 Å apart, and corrected them likewise. That changed their energies by +0.01 eV at +2, −0.01 eV at +1, −0.02 eV at 0, −0.05 eV at −1, −0.09 eV at −2, −0.34 eV at −3 and −0.34 eV at −4. HSE06 wasn't run in that cell, and its energies at those charges are given the same changes. Any other charge takes the change of the nearest one that was repeated.", "As the Fermi level rises through the gap, the defect's charge seems to go from +2 to 0, then −1, then −4. (+2/0) lies 4.36 eV above the valence-band top and 1.37 eV below the conduction-band bottom. It takes more than one electron at once (negative U), and there the charge +1 lies 0.31 eV higher. (0/−1) isn't settled, and came out 4.89 eV above the valence-band top and 0.84 eV below the conduction-band bottom. (−1/−4) isn't settled, and came out 5.06 eV above the valence-band top and 0.67 eV below the conduction-band bottom. It takes more than one electron at once (negative U), and there the charge −2 lies 0.13 eV higher and −3 lies 0.20 eV higher.", "Counting from the valence-band top, the study from r²SCAN's energies, in HSE06's gap of 5.71 eV on r²SCAN's structure, has (+2/0) at 4.21 eV; (0/−1) at 4.78 eV; (−1/−4) at 4.96 eV. Not all of that study's levels are settled.", "At a charge of +2, it has 5 O at 1.87 to 2.06 Å. At a charge of 0, it has 5 O at 1.98 to 2.33 Å. At a charge of −1, with one unpaired electron and 49% of the atoms' spin on one Zr, it has 4 O at 1.98 to 2.33 Å, and one O atom has moved 0.7 Å away from it. At a charge of −4, it has 1 O at 2.10 Å and 2 Hf at 2.39 to 2.50 Å, and one O atom has moved 3.5 Å away from it.", "The defect's own relaxation in HSE06 gained 0.02 eV at +2, 0.01 eV at +1, 0.02 eV at 0, 0.03 eV at −1, 0.02 eV at −2, 0.04 eV at −3 and 0.04 eV at −4.", "The following capture's numbers are only for information, and aren't settled, since one of its two states isn't counted as stable. At a charge of 0 the defect can capture a hole from the valence-band top, which frees 4.05 eV. The atoms then move, by 3.3 amu^½ Å in mass-weighted distance, and give 1.21 eV to phonons, so the emission peaks at 2.84 eV. Of that relaxation, 0.32 eV is the correction for the cell's size, mostly for the ions' polarisation beyond it. The motion and its forces are only those within the cell. By the forces that set off that motion, the phonons' mean energy is 60 meV, and so the Huang–Rhys factor is 20. That makes the band 0.64 eV wide at half its height in the cold, and 0.70 eV at 300 K. The two states' parabolas cross 1.7 eV up, which is the classical barrier to capture without light. Any error in HSE06's gap passes into these energies. This capture is at the level (+1/0), 4.05 eV above the valence-band top and 1.69 eV below the conduction-band bottom. That isn't among the levels above, since the state at a charge of +1 misses being stable by 0.31 eV where it comes nearest. In that state, with one unpaired electron and 54% of the atoms' spin on one Zn, one Zr and one Hf, it has 5 O at 1.91 to 2.10 Å.", "The study stops at a charge of −4, though the defect may have room for more electrons. So a level may be missing where the Fermi level is high.", "HSE06 often makes so wide a gap too narrow, by a few tenths of an eV or, in the widest, by over 2 eV, so levels may lie further from one edge or both than is given, and one just inside the true gap may be missed.", "At a charge of −4 it has pushed one O so far that it may have taken that atom's site, and left that atom as the interstitial. The two may then cost less apart."], "on DD-RSH-CAM": ["Our DFT code then relaxed the perfect cell and eight of the defect's structures in DD-RSH-CAM, on the same lattice. The perfect cell's atoms moved by up to 0.06 Å, which gained 0.25 eV, and the defect's structures were given the same moves beforehand. The valence-band top and the gap of 6.72 eV are DD-RSH-CAM's by our DFT code for the crystal's own cell, whose atoms were relaxed likewise, but on a k-mesh and with its symmetry kept. That widened the gap by 0.06 eV. DD-RSH-CAM's share of exact exchange falls from 100% at short range to 20% at long range, which is the inverse of the crystal's electronic permittivity, and is half way between at 0.3 Å. Where a band edge is made of d levels whose shell isn't full, DD-RSH-CAM's gap can be far too wide: by 1 to 3 eV in the monoxides from MnO to NiO (Liu et al., 2020, J. Phys.: Condens. Matter 32, 015502). In our tests it is 0.7 eV too wide in TiO₂, whose shell is empty, and in LiCoO₂, whose cobalt has no moment, it is 6.5 eV where HSE06 gives 4.2.", "The study in r²SCAN has these doubts. At a charge of −1, but for the move of the conduction-band bottom to HSE06's, electrons are bound hardly more deeply than in the perfect crystal, if at all, and may lie on the host. So that charge isn't counted. Whether a charge more negative than 0 is stable isn't known, since that turns on an energy that this method can't give. The hybrid started only from what was supplied, and from that study's structures and what those became in the other hybrid, so a level beside a charge of −1 isn't settled here either.", "At each structure's end our DFT code searched for a lower electronic state, with the net spin free. The atoms were held in that search, so it can miss a state that is lower only once they have moved. For the states that count it found none more than 0.03 eV lower.", "At a charge of +2 the defect was also relaxed from the structure and spin that it has in HSE06, which gave no clearly lower state that it holds tightly. Last, this hybrid relaxed the defect straight from each supplied structure. At −3 and −4 that gave the state that counts, whose gain on relaxing is from there.", "With r²SCAN, VASP also relaxed the states that are stable or nearly so in a larger supercell, of 192 atoms whose images lie 14.3 Å apart, and corrected them likewise. That changed their energies by +0.01 eV at +2, −0.01 eV at +1, −0.02 eV at 0, −0.05 eV at −1, −0.09 eV at −2, −0.34 eV at −3 and −0.34 eV at −4. DD-RSH-CAM wasn't run in that cell, and its energies at those charges are given the same changes. Any other charge takes the change of the nearest one that was repeated.", "As the Fermi level rises through the gap, the defect's charge seems to go from +2 to 0, then −1, then −4. (+2/0) lies 5.20 eV above the valence-band top and 1.52 eV below the conduction-band bottom. It takes more than one electron at once (negative U), and there the charge +1 lies 0.38 eV higher. (0/−1) isn't settled, and came out 5.55 eV above the valence-band top and 1.17 eV below the conduction-band bottom. (−1/−4) isn't settled, and came out 5.79 eV above the valence-band top and 0.93 eV below the conduction-band bottom. It takes more than one electron at once (negative U), and there the charge −2 lies 0.25 eV higher and −3 lies 0.26 eV higher.", "Counting from the valence-band top, the study from r²SCAN's energies, in HSE06's gap of 5.7 eV, has (+2/0) at 4.21 eV; (0/−1) at 4.78 eV; (−1/−4) at 4.96 eV. That puts (+2/0) 1.49 eV, (0/−1) 0.92 eV and (−1/−4) 0.75 eV below HSE06's conduction-band bottom. Not all of that study's levels are settled.", "At a charge of +2, it has 6 O at 1.90 to 2.15 Å. At a charge of 0, it has 5 O at 1.99 to 2.31 Å. At a charge of −1, with one unpaired electron and 55% of the atoms' spin on one Zr, it has 4 O at 1.99 to 2.33 Å. At a charge of −4, it has 1 O at 2.10 Å and 2 Hf at 2.40 to 2.51 Å, and one O atom has moved 3.6 Å off its site.", "The defect's own relaxation in DD-RSH-CAM gained 0.13 eV at +2, 0.04 eV at +1, 0.05 eV at 0, 0.11 eV at −1, 0.09 eV at −2, 0.17 eV at −3 and 0.18 eV at −4.", "The following capture's numbers are only for information, and aren't settled, since one of its two states isn't counted as stable. At a charge of 0 the defect can capture a hole from the valence-band top, which frees 4.82 eV. The atoms then move, by 3.3 amu^½ Å in mass-weighted distance, and give 1.31 eV to phonons, so the emission peaks at 3.51 eV. Of that relaxation, 0.33 eV is the correction for the cell's size, mostly for the ions' polarisation beyond it. The motion and its forces are only those within the cell. By the forces that set off that motion, the phonons' mean energy is 62 meV, and so the Huang–Rhys factor is 21. That makes the band 0.67 eV wide at half its height in the cold, and 0.74 eV at 300 K. The two states' parabolas cross 2.3 eV up, which is the classical barrier to capture without light. Any error in DD-RSH-CAM's gap passes into these energies. This capture is at the level (+1/0), 4.82 eV above the valence-band top and 1.90 eV below the conduction-band bottom. That isn't among the levels above, since the state at a charge of +1 misses being stable by 0.38 eV where it comes nearest. In that state, with one unpaired electron and 54% of the atoms' spin on one Zr, one Zn and one Hf, it has 5 O at 1.91 to 2.08 Å.", "The study stops at a charge of −4, though the defect may have room for more electrons. So a level may be missing where the Fermi level is high."]}, "run_times": ["HSE06 single point, with a search for lower states, in our DFT code (96 atoms): 25 s on one H100.", "HSE06 relaxation, with a search for lower states, in our DFT code (96 atoms): 19 s on one H200.", "HSE06 band edges of the host in our DFT code (12 atoms): 17 s on 16 vCPUs (AMD EPYC).", "HSE06 relaxation of the host's own cell in our DFT code (12 atoms): 60 s on 8 vCPUs (Intel Xeon).", "HSE06 band edges of the host in our DFT code (12 atoms): 54 s on 8 vCPUs (Intel Xeon).", "HSE06 relaxation, with a search for lower states, in our DFT code, 6 runs (97 atoms): 1,055 to 4,607 s each on 8 vCPUs (AMD EPYC, Intel Xeon).", "DD-RSH-CAM single point, with a search for lower states, in our DFT code (96 atoms): 37 s on one H200.", "DD-RSH-CAM relaxation, with a search for lower states, in our DFT code (96 atoms): 30 s on one H200.", "DD-RSH-CAM band edges of the host in our DFT code (12 atoms): 31 s on 16 vCPUs (AMD EPYC).", "DD-RSH-CAM relaxation of the host's own cell in our DFT code (12 atoms): 119 s on 8 vCPUs (AMD EPYC).", "DD-RSH-CAM band edges of the host in our DFT code (12 atoms): 67 s on 8 vCPUs (AMD EPYC).", "DD-RSH-CAM relaxation, with a search for lower states, in our DFT code, 6 runs (97 atoms): 2,138 to 7,731 s each on 8 vCPUs (AMD EPYC, Intel Xeon).", "HSE06 relaxation, with a search for lower states, in our DFT code, 2 runs (97 atoms): 42 to 49 s each on one H100.", "HSE06 single point, with a search for lower states, in our DFT code (97 atoms): 1,591 s on 8 vCPUs (Intel Xeon).", "DD-RSH-CAM relaxation, with a search for lower states, in our DFT code, 2 runs (97 atoms): 39 to 86 s each on one H100.", "DD-RSH-CAM single point, with a search for lower states, in our DFT code (97 atoms): 1,210 s on 8 vCPUs (AMD EPYC).", "HSE06 single point of a reference in our DFT code (2 atoms): 28 s on 8 vCPUs (AMD EPYC).", "r²SCAN single point, with a search for lower states, in our DFT code, 5 runs (96 to 97 atoms): 91 to 353 s each on 8 vCPUs (AMD EPYC, Intel Xeon).", "r²SCAN single point of a reference in our DFT code (2 atoms): 6 s on 8 vCPUs (AMD EPYC).", "G₀W₀ of the host in our DFT code (12 atoms): 27 s on 16 vCPUs (AMD EPYC).", "G₀W₀ of a doped supercell in our DFT code, 2 runs (97 atoms): 99 to 103 s each on 16 vCPUs (Intel Xeon)."]}